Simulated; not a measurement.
{"formula": "K3BiNi2O6", "space_group": "C2/m", "property": "refractive index and optical absorption", "method": {"name": "r²SCAN+U by independent particles, moved to HSE06's gap, without excitons, local fields, phonons or spin–orbit coupling", "program": "dft", "known_error": "We have no test on magnets, and in our tests on 54 other crystals with direct gaps over 1.2 eV, it missed the refractive index measured below the gap by 3% on average."}, "notes": ["In a magnet one shift for all transitions is crude, and those within an ion's own shell, which colour many such crystals, are missing. If p, d or f levels of Bi form a band edge, spin–orbit coupling mixes them, which can brighten a weak or forbidden transition, though not one that parity forbids, and can shrink the spread between polarisations.", "The onsets share the error of HSE06's gap. In our tests on 44 magnetic insulators of 3d metals, HSE06 missed the measured gap, mostly an edge of absorption, by 0.7 eV on average, and was usually too wide.", "The remaining notes are on the crystal's structure and ground state.", "In our tests on oxides of divalent Mn or Ni, the gap in r²SCAN with a U was mostly too narrow, by up to 1.8 eV.", "r²SCAN+U can choose the wrong magnetic order, or give one to a crystal that really has none."], "structure": {"cell": {"a": 5.535, "b": 9.598, "c": 6.297, "beta": 106.87}, "sites": [["K", "2a", 0, 0, 0], ["K", "4g", 0, 0.3258, 0], ["Bi", "2d", 0, 0.5, 0.5], ["Ni", "4h", 0, 0.1665, 0.5], ["O", "4i", 0.2292, 0, 0.6831], ["O", "8j", 0.2263, 0.3341, 0.6802]], "relaxed_in": "r²SCAN+U (U = 2.4 eV on Ni)", "starting_structure": "a calculated one from the Alexandria database"}, "values": {"refractive_index_at_long_wavelengths": 1.99, "electronic_permittivity": 3.95, "refractive_index_at_589_nm": 2.05, "refractive_index_at_589_nm_by_polarisation": {"perpendicular to the ab plane": 1.94, "at 27° from a": 2.1, "at 27° from b": 2.11}, "birefringence_at_long_wavelengths": 0.137, "birefringence_at_589_nm": 0.163, "abbe_number": 19, "onset_of_direct_absorption_at_1_per_μm_eV": 3.53, "onset_above_band_gap_eV": 0.71, "onset_of_direct_absorption_at_10_per_μm_eV": 4.11, "direct_absorption_at_589_nm_per_μm": 0, "efficiency_of_an_ideal_solar_cell_0.5_μm_thick_by_direct_absorption_percent": 1.6}, "ground_state": {"method": "r²SCAN+U", "program": "dft", "energy_above_hull_meV_per_atom": 4, "magnetic_order": "antiferromagnetic"}, "notes_on_the_results": {"notes": ["Every transition is moved up by 0.94 eV, which makes the least direct gap 2.84 eV, as in HSE06. The band gap in HSE06 is 2.82 eV, and without phonons nothing is absorbed between the two.", "The transition across r²SCAN+U's least direct gap is forbidden or nearly so: its Kane energy 2|p|²/m is under 0.01 eV. The first transition at that point whose mean Kane energy is 1 eV or more lies 0.96 eV higher.", "Direct absorption that is under 1 per μm, but can still matter in a thick piece, begins at the least direct gap of 2.84 eV.", "Some polarisation reaches 1 per μm at 3.46 eV, and at 3.61 eV all of them do, a spread of 0.16 eV. The first polarisation lies at 13° from b and the last at 21° from c, 81° apart.", "Up to 10 eV, the mean ε₂, smoothed by 0.1 eV, has 5 peaks, of which the lowest in energy and the most prominent are 3.2 at 4.5 eV, 3.4 at 6.0 eV, 3.7 at 8.0 eV and 3.7 at 9.3 eV.", "Sunlight (AM1.5G) offers 2.9 mA/cm² above the band gap of 2.82 eV, of which a film 500 nm thick on a mirror, with no reflection at its front, absorbs 0.7. With only the radiative loss of a perfect absorber with that gap, a film's efficiency would be 1.6%."]}, "run_times": {"this_property": ["HSE06 single point with band energies (24 atoms, 24 k-points, bands at 4 k-points, spin-polarised): 2.4 min on 16 vCPUs (Intel Xeon).", "r²SCAN+U single point with independent-particle optics (24 atoms, 144 k-points, 204 bands, k·p interpolation between the k-points, spin-polarised): 3.9 min on 16 vCPUs (Intel Xeon).", "r²SCAN+U single point with independent-particle optics (24 atoms, 144 k-points, 1 k-point for the optics, 54 empty bands, spin-polarised): 2.7 min on 16 vCPUs (Intel Xeon).", "Together these used 2.4 vCPU-hours."]}}